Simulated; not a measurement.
{"formula": "ScRuRhIn", "space_group": "F-43m", "property": "orbital make-up of the electronic states", "method": {"name": "r²SCAN, with Löwdin's projections of the states", "program": "our DFT code", "known_error": "In our tests on 61 crystals, our DFT code and VASP agreed within 0.05 eV on a centre and 1 point on a share nine times in ten, but another choice of orbitals often changes a share by 10 to 60% of itself, and typically moves a centre by 0.1 eV, or by 0.3 for an early metal's d and 0.7 for a metal's p."}, "notes": ["Our DFT code projects the states on free atoms' orbitals, made orthogonal by Löwdin's method, and our own script averages over energy, so counts and shares are approximate.", "A shell's centre is the mean energy of the middle 80% of its filled states, over all its element's atoms, and its marks are the means around their 10% and 90% points. Its count includes its share of the bonds, so a formally empty shell has one too.", "Energies are from the Fermi level, and states are counted down to −12 eV, or −17 for Sc 3d, In 5s and In 5p. A shell may have gaps between its marks, so its centre is a mean and needn't be a level. Weight in a distant band can pull a mark far out, and the centre too.", "Densities of states are of both spins, and are converged to about 5%, except beside narrow peaks and in dips. Those at the Fermi level are averaged over about 0.1 eV, so beside a steep edge they take in its tail.", "The rest of the states lies in shells that aren't named, such as most elements' outer s, or in no orbital, as between the atoms. Most metals' empty p shells aren't projected on, so their neighbours' counts and shares take in part of that weight.", "The d shell of Sc is wide enough to take in part of the neighbours' states, so its weight in the filled states and at the Fermi level can be too high.", "These states are calculated without spin–orbit coupling, which would split In 5p."], "caution": "The crystal's structure or ground state is in some doubt; see the notes after the results.", "values": {"filled_shells": {"Sc 3d": {"electrons_per_atom": 1.7, "centre_eV": -2.06, "lower_mark_eV": -4.7, "upper_mark_eV": -0.5}, "Ru 4d": {"electrons_per_atom": 7.6, "centre_eV": -1.45, "lower_mark_eV": -3.3, "upper_mark_eV": -0.4}, "Rh 4d": {"electrons_per_atom": 8.4, "centre_eV": -2.15, "lower_mark_eV": -3.5, "upper_mark_eV": -0.8}, "In 5s": {"electrons_per_atom": 1.1, "centre_eV": -6.16, "lower_mark_eV": -7.3, "upper_mark_eV": -1.8}, "In 5p": {"electrons_per_atom": 2.1, "centre_eV": -2.91, "lower_mark_eV": -4.4, "upper_mark_eV": -0.8}}, "states_at_the_fermi_level_per_eV_per_atom": 0.63, "mean_states_per_eV_per_atom_in_ranges_from_the_fermi_level": {"−1.5 to 0 eV": 1.42, "−0.3 to 0 eV": 0.83, "0 to 0.3 eV": 0.49, "0 to 1.5 eV": 0.3}, "shares_at_the_fermi_level_percent": {"Ru 4d": 37, "In 5p": 18, "Sc 3d": 17, "Rh 4d": 16, "In 5s": 4, "the rest": 8}, "states_at_the_fermi_level_per_eV_per_atom_of_its_element": {"Sc 3d": 0.43, "Ru 4d": 0.92, "Rh 4d": 0.39, "In 5s": 0.1, "In 5p": 0.45}}, "structure": {"cell": {"a": 6.398}, "sites": [["Sc", "4a", 0, 0, 0], ["Ru", "4c", 0.25, 0.25, 0.25], ["Rh", "4d", 0.75, 0.75, 0.75], ["In", "4b", 0.5, 0.5, 0.5]], "relaxed_in": "r²SCAN", "starting_structure": "a calculated one from the Alexandria database"}, "ground_state": {"method": "r²SCAN", "program": "our DFT code", "energy_above_hull_meV_per_atom": 24, "magnetic_order": "none"}, "notes_on_the_results": {"notes": ["Within 1.5 eV of the Fermi level the density of states, per eV and atom and averaged over about 0.1 eV, is highest (2.54) at −0.85 eV. It stays above half of that from −1.03 to −0.63 eV. Within 1.5 eV of the Fermi level it is lowest (0.082) at +0.80 eV.", "The remaining notes are on the crystal's structure and ground state.", "Another structure of this formula, one from Alexandria in space group Pmmm, lies 22 meV per atom below the crystal."]}, "run_times": {"this_property": ["Our DFT code, r²SCAN single point with density of states (4 atoms, 10×10×10 k-mesh, 18×18×18 k-mesh for the density of states): 30 s on 4 vCPUs (Intel Xeon)."]}}